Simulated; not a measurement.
{"formula": "Gd3CdAlS7", "space_group": "P6_3", "property": "magnetic ordering temperature, exchange couplings and magnons", "method": {"name": "r²SCAN fit to collinear orders' energies, with a classical Monte Carlo", "program": "The DFT code and UppASD 6.0.2", "known_error": "Our tests had too few crystals with such spins to give its error."}, "notes": ["These values belong to the calculated collinear order, which may well not be the real one, and another order would have others.", "The couplings are from the energies of collinear orders, with the relaxed crystal held. 14 runs were made, in cells of up to 48 atoms. The k-meshes have 12 to 36 points.", "The model leaves out anisotropy, which can hold a collinear order against a small gain.", "The Curie–Weiss temperature is much rougher than an ordering temperature, and can have the wrong sign where couplings compete.", "A coupling's neighbours are the number of such pairs that an atom of its first site has, on average.", "With the same couplings, quantum spins S would have mean-field and Curie–Weiss temperatures (S + 1)/S times as large as these classical ones.", "The model leaves out the spins' dipolar energy, which matters where they order at a few kelvin.", "The remaining notes are on the crystal's structure and ground state.", "The gap in r²SCAN is typically 20 to 30% too narrow, by our tests.", "r²SCAN can choose the wrong magnetic order, or give one to a crystal that really has none."], "caution": "Some of these results are doubtful; see the notes after them.", "structure": {"cell": {"a": 9.806, "c": 6.263}, "sites": [["Gd", "6c", 0.1525, 0.3818, 0], ["Cd", "2a", 0, 0, 0.316], ["Al", "2b", "1/3", "2/3", 0.4234], ["S", "2b", "1/3", "2/3", 0.7835], ["S", "6c", 0.0957, 0.5734, 0.2683], ["S", "6c", 0.1104, 0.2556, 0.5837]], "relaxed_in": "r²SCAN", "starting_structure": "a calculated one from the Materials Project"}, "values": {"neel_temperature_K": null, "mean_field_temperature_K": null, "curie_weiss_temperature_K": -5.7, "model_keeps_the_order": false, "magnon_bandwidth_meV": null, "mean_spins_with_what_they_induce_μB": {"Gd": 7.0}, "chief_couplings": [{"pair": "Gd–Gd", "distance_Å": 4.24, "neighbours": 2, "spins": "67% opposed", "J_meV": -0.24}, {"pair": "Gd–Gd", "distance_Å": 4.52, "neighbours": 2, "spins": "33% opposed", "J_meV": 0.14}, {"pair": "Gd–Gd", "distance_Å": 4.52, "neighbours": 2, "spins": "33% opposed", "J_meV": -0.02}, {"pair": "Gd–Gd", "distance_Å": 5.57, "neighbours": 2, "spins": "opposed", "J_meV": -0.14}, {"pair": "Gd–Gd", "distance_Å": 5.65, "neighbours": 2, "spins": "67% opposed", "J_meV": -0.52}, {"pair": "Gd–Gd", "distance_Å": 6.26, "neighbours": 2, "spins": "parallel", "J_meV": 0.02}, {"pair": "Gd–Gd", "distance_Å": 6.77, "neighbours": 2, "spins": "opposed", "J_meV": 0.04}]}, "ground_state": {"method": "r²SCAN", "program": "dft", "energy_above_hull_meV_per_atom": 46, "magnetic_order": "antiferromagnetic", "kind_of_order_is_decided_in_this_method": false}, "notes_on_the_results": {"notes": ["They are fitted to E = −Σ J e·e over pairs of unit vectors, so a positive J favours parallel spins. There are 7 couplings, out to 6.8 Å, which take in those of longer bonds. The fit misses the energies by 0.01 meV per spin, where those energies span 1.2 meV per spin.", "All of one atom's couplings add up to: Gd +0.83 meV. In such a sum each counts as positive where it favours this order. In the model, parallel spins lie 1.1 meV per spin above this order, with the structure held.", "Cooled in UppASD, the model ends in a spiral or canted state, 0.19 meV per spin below this order. That gain is 31.0% of the cooled state's energy. In that state the Gd–Gd pairs at 5.65 Å that are parallel in this order have a mean cosine of −0.50, and the Gd–Gd pairs at 5.65 Å that are opposed in this order have a mean cosine of −0.50.", "In a classical Monte Carlo (UppASD) the cooled state orders at 2.0 K, against 4.7 K in mean field. Since that state isn't the collinear order that was calculated, neither of its temperatures is given as a value.", "The remaining notes are on the crystal's structure and ground state.", "The magnetic order is undecided, since the lowest states are too close to rank with confidence."]}, "run_times": {"this_property": ["r²SCAN single point, 13 runs (spin-polarised): from 22 s (24 atoms, 36 k-points) to 44 s (48 atoms, 18 k-points) on 16 vCPUs (AMD EPYC), summing to 6.4 min.", "r²SCAN single point (24 atoms, 36 k-points, spin-polarised): 51 s on 4 vCPUs (AMD EPYC).", "UppASD, classical Heisenberg Monte Carlo temperature scan with the model's ground state (6 spins and 42 couplings per cell, supercells of some thousands of spins): 35 s on 16 vCPUs (AMD EPYC).", "Together these used 1.9 vCPU-hours."]}}